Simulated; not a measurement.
{"formula": "La2Ni2SbAs", "space_group": "P-6m2", "property": "surface energy and work function", "of": {"face": "(0 0 0 1)", "terminations": ["NiSb, with La at 2.22 Å beneath it as cut", "La, with NiAs at 2.00 Å beneath it as cut"]}, "method": {"name": "r²SCAN on a slab", "program": "dft", "known_error": "In our r²SCAN tests, work functions were 0.2 eV too low on average and up to 0.7 (37 faces of 16 crystals), and five elements' mean surface energies within 21% of measurement; compounds' are untested."}, "notes": ["The slab has no spin, so any moment that Ni would take up at the face is left out.", "The surface stress is rough: in our test on one face of a metal, it went from 0.8 to 1.9 N/m with the mesh and the thickness.", "The cut breaks 19.0 La–Ni (3.32 Å) and 19.0 La–Sb (3.32 Å) bonds per nm², for the two new faces together.", "The slab's two sides differ, so its energy and stress are their means, and any pair of numbers is in the order of the terminations.", "The slab is bare and stoichiometric. A learned potential (PET-OMat) chose its cut and starting positions, from which r²SCAN relaxed it, with its middle held. A reconstruction may have been missed, and no other thickness was tried.", "The values leave out spin–orbit coupling."], "caution": "Some of these results are doubtful; see the notes after them.", "structure": {"cell": {"a": 4.272, "c": 8.443}, "sites": [["La", "2g", 0, 0, 0.2369], ["Ni", "1c", "1/3", "2/3", 0], ["Ni", "1f", "2/3", "1/3", 0.5], ["Sb", "1d", "1/3", "2/3", 0.5], ["As", "1e", "2/3", "1/3", 0]], "relaxed_in": "r²SCAN", "starting_structure": "a calculated one from the Open Quantum Materials Database", "slab": {"atoms": 12, "thickness_A": 16.9, "surface_cell": {"a": 4.27, "b": 4.27, "gamma": 120.0}}}, "values": {"mean_surface_energy_J_per_m2": 1.44, "work_function_eV": [5.1, 3.19], "mean_tensile_surface_stress_averaged_over_directions_N_per_m": 1.8, "outer_atoms_move_out_from_slab_middle_A": [{"Ni": -0.14, "Sb": 0.08}, {"La": -0.06}]}, "ground_state": {"method": "r²SCAN", "program": "dft", "energy_above_hull_meV_per_atom": 71, "magnetic_order": "none"}, "notes_on_the_results": {"notes": ["Those differ slightly, which adds to the error of any difference between the runs, and can by itself fail a check.", "Another cut of this face gives 1.35 J/m², as the mean of its two sides."]}, "run_times": {"this_property": ["The learned potential PET-OMat, first guess at the structure, which DFT may not use (6 atoms): 11 s on 4 vCPUs (AMD EPYC).", "The learned potential PET-OMat, screening and relaxations of candidate slabs, 3 runs (at most 112 atoms): from 22 s (1 face) to 4.8 min (13 faces) on 16 vCPUs, summing to 6.2 min.", "r²SCAN relaxation in a fixed cell, 4 runs (cell with vacuum): from 38 s (12 atoms, 81 k-points, 5 steps) to 5.5 min (60 atoms, 20 k-points, 5 steps) on 16 vCPUs (Intel Xeon), summing to 13 min.", "r²SCAN single point, 5 runs: from 37 s (12 atoms, 832 k-points) to 10 min (60 atoms, 42 k-points, cell with vacuum) on 16 vCPUs, summing to 16 min.", "r²SCAN single point, 4 runs: from 43 s (6 atoms, 1,352 k-points) to 4.9 min (6 atoms, 1,560 k-points) on 4 vCPUs (Intel Xeon), summing to 12 min.", "r²SCAN relaxation in a fixed cell (24 atoms, 45 k-points, cell with vacuum, 7 steps): 5.5 min on 16 vCPUs (AMD EPYC).", "r²SCAN single point (24 atoms, 104 k-points, cell with vacuum): 5.3 min on 16 vCPUs (Intel Xeon).", "Together these used 13 vCPU-hours.", "These runs were for 5 cuts of its faces together."]}}